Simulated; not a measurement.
{"formula": "Ti3GeC2", "space_group": "P6_3/mmc", "property": "the elastic constants, and the bulk, shear and Young's moduli", "method": {"name": "small strains, starting from the crystal as relaxed in SCAN", "program": "VASP 6.6.1", "run_in": "SCAN", "as_run": ["VASP strained the relaxed crystal, in SCAN."], "in_general": "The cell is strained slightly along each independent direction, its atoms are relaxed, and the elastic constants are read from the stresses, in the ground state's own method and magnetic order. The moduli are Hill's means for a dense polycrystal at 0 K. They say how a perfect crystal gives at first, and nothing of when it yields or breaks. Our DFT code, VASP or ABINIT gives the forces and stresses, and our own scripts fit the constants to them. Outside our DFT code they also relax the atoms, and they correct VASP's stress for its cutoff."}, "notes": ["VASP strained the relaxed crystal, in SCAN."], "values": {"bulk_modulus_in_GPa": 191, "shear_modulus_in_GPa": 141, "Young's_modulus_in_GPa": 339}, "structure": {"cell": {"a": 3.081, "c": 17.749}, "sites": [["Ti", "2a", 0, 0, 0], ["Ti", "4f", "1/3", "2/3", 0.133], ["Ge", "2b", 0, 0, 0.25], ["C", "4f", "1/3", "2/3", 0.572]], "relaxed_in": "SCAN", "starting_structure": "a calculated one from the Materials Project"}, "notes_on_the_results": {"notes": ["Elastic constants in GPa (atoms relaxed under strains of about 2%, x along a and y in the plane of a and b): C₁₁ = 384, C₁₂ = 98.1, C₁₃ = 100, C₃₃ = 355, C₄₄ = 144.", "A polycrystal, by Hill's mean: bulk modulus 191 GPa, shear modulus 141 GPa, Young's modulus 339 GPa, Poisson's ratio 0.20."]}, "run_times": {"this_calculation": ["The learned potential PET-OMat, finite-difference Hessian to precondition DFT's relaxation, 4 runs (12 atoms): 10 to 11 s each on 4 vCPUs (Intel Xeon), summing to 43 s.", "VASP, SCAN relaxation in a fixed cell for the elastic constants, 2 runs (12 atoms, 1,444 k-points, 3 steps): 16 to 20 min each on 16 vCPUs.", "VASP, SCAN relaxation in a fixed cell for the elastic constants, 2 runs (12 atoms, 1,444 k-points, 3 steps): 24 to 33 min each on 32 vCPUs.", "Together these used 40 vCPU-hours."]}}